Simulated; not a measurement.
{"series": "A molecule breaks one of a surface atom's bonds (the etchant: HCl; the proton's relay: none; the atom's end groups: (SH); the atom's bonds to the solid: 3; the kind of bond: an end group's)", "what_changes": "the surface and its site", "about": "These values are gathered from the members' own records, and the series may have further members that aren't given here. A pair of members is compared in the methods that have both. The methods disagree on it if two put it in opposite orders, each by more than any stated margin, and it's otherwise too close to tell if one is within that margin. Signs are counted likewise. A percentage is null where the mean size is within the margin. Agreement between methods doesn't show that they're right.", "quantities": [{"quantity": "the barrier from the lowest earlier minimum on the surface to the saddle, in eV", "methods_and_checks": ["Plane-wave PAW DFT on slabs in VASP 6.6.1, with no zero-point terms. A learned potential proposed the structures, r²SCAN+rVV10 converged them, and any other method is a single point on those. Where 17 saddles from the same search were set against experiments, mostly for small molecules on silicon and metals, r²SCAN+rVV10's energy from the gas was off by 0.38 eV on average (70% of their mean size), and too low in 16. Against seven measured activation energies of eliminations from silanes, halodisilanes and germanes in the gas, r²SCAN+rVV10 with zero-point terms was off by 0.18 eV on average (8%), and missed our mark on the changes between like reactions (0.28 eV off, or about 100% of their mean size). On those molecules ωB97M-V (7%) and CCSD(T) (5%) met our marks. The highest step of one atom's removal didn't predict the measured activation energies of eight whole etches of Si and SiO₂, and missed our mark. Three of those, all by halogens or their atoms, had a stage for which no path to a stable product was found, and the other five were off by 0.8 eV on average (about 80%). These checks, and any counts of repeated searches, are from calculations in our DFT code, another code. The quickest 26 of 28 steps that were searched afresh in both codes had the same sort of outcome, though in one a search found only a part of the path. Their r²SCAN+rVV10 barriers and other energies differed by a mean 0.018 eV (under 2%), and by at most 0.05 eV but for two reaction energies (0.13 and 0.28 eV), whose searches probably found different products. The other 2 weren't compared. RPBE has no dispersion term, so can put a state that dispersion binds, as it does a large adsorbed molecule, far too high. The methods' agreement is therefore also counted without it. A value “on a cluster” is a hybrid's on the slab, corrected to the named method on a cluster that is cut from it, and so isn't independent of that hybrid's."], "members": [{"member": "Ge(100)-(2×1), with one SH and one H on each dimer, and every SH on the same side of the row; site 2; (*Ge)₂(*GeH)Ge(SH); bond to SH", "r²SCAN+rVV10": 0.81, "CCSD(T) on a cluster": 0.99, "HSE06-D3(BJ)": 0.88, "rev-vdW-DF2": 0.67, "RPBE": 0.97, "ωB97M-V on a cluster": 0.87}, {"member": "α-cristobalite SiO₂(101) with 4.9 single silanols per nm²; site 1; (*O)₃Si(SH); bond to SH", "note": "Only a later part of the step has a saddle."}, {"member": "β-Si₃N₄(0001) with 6.0 NH₂ and 6.0 NH per nm²; site 1; (*N)₂(*NH)Si(SH); bond to SH", "note": "Its own record lists a doubt. Its saddle is very loose, or another motion's. In its adsorbed complex a proton is shared or has passed to a base.", "r²SCAN+rVV10": 2.24, "CCSD(T) on a cluster": 2.42, "HSE06-D3(BJ)": 2.35, "rev-vdW-DF2": 2.06, "RPBE": 1.79, "ωB97M-V on a cluster": 2.32}], "agreement": {"margin": 0.03, "all methods but CCSD(T) on a cluster and RPBE and ωB97M-V on a cluster": {"on_each_member's_sign": {"agree": 2, "disagree": 0}, "on_each_pair's_order": {"agree": 1, "disagree": 0}}, "all methods": {"on_each_member's_sign": {"agree": 2, "disagree": 0}, "on_each_pair's_order": {"agree": 1, "disagree": 0}}, "HSE06-D3(BJ) against r²SCAN+rVV10": {"on_each_member's_sign": {"agree": 2, "disagree": 0}, "on_each_pair's_order": {"agree": 1, "disagree": 0}, "mean_difference": 0.09, "mean_absolute_difference_as_percent_of_the_mean_size": 5.9, "mean_absolute_difference_in_changes_between_members_as_percent_of_their_mean_size": 2.8}, "rev-vdW-DF2 against r²SCAN+rVV10": {"on_each_member's_sign": {"agree": 2, "disagree": 0}, "on_each_pair's_order": {"agree": 1, "disagree": 0}, "mean_difference": -0.16, "mean_absolute_difference_as_percent_of_the_mean_size": 10.5, "mean_absolute_difference_in_changes_between_members_as_percent_of_their_mean_size": 2.8}, "CCSD(T) on a cluster against r²SCAN+rVV10": {"on_each_member's_sign": {"agree": 2, "disagree": 0}, "on_each_pair's_order": {"agree": 1, "disagree": 0}, "mean_difference": 0.18, "mean_absolute_difference_as_percent_of_the_mean_size": 11.8, "mean_absolute_difference_in_changes_between_members_as_percent_of_their_mean_size": 0.0}, "RPBE against r²SCAN+rVV10": {"on_each_member's_sign": {"agree": 2, "disagree": 0}, "on_each_pair's_order": {"agree": 1, "disagree": 0}, "mean_difference": -0.145, "mean_absolute_difference_as_percent_of_the_mean_size": 20.0, "mean_absolute_difference_in_changes_between_members_as_percent_of_their_mean_size": 42.7}, "ωB97M-V on a cluster against r²SCAN+rVV10": {"on_each_member's_sign": {"agree": 2, "disagree": 0}, "on_each_pair's_order": {"agree": 1, "disagree": 0}, "mean_difference": 0.07, "mean_absolute_difference_as_percent_of_the_mean_size": 4.6, "mean_absolute_difference_in_changes_between_members_as_percent_of_their_mean_size": 1.4}}}, {"quantity": "the largest rise on the whole way from the reactants to the products, any desorption included, in eV", "methods_and_checks": ["Plane-wave PAW DFT on slabs in VASP 6.6.1, with no zero-point terms. A learned potential proposed the structures, r²SCAN+rVV10 converged them, and any other method is a single point on those. Where 17 saddles from the same search were set against experiments, mostly for small molecules on silicon and metals, r²SCAN+rVV10's energy from the gas was off by 0.38 eV on average (70% of their mean size), and too low in 16. Against seven measured activation energies of eliminations from silanes, halodisilanes and germanes in the gas, r²SCAN+rVV10 with zero-point terms was off by 0.18 eV on average (8%), and missed our mark on the changes between like reactions (0.28 eV off, or about 100% of their mean size). On those molecules ωB97M-V (7%) and CCSD(T) (5%) met our marks. The highest step of one atom's removal didn't predict the measured activation energies of eight whole etches of Si and SiO₂, and missed our mark. Three of those, all by halogens or their atoms, had a stage for which no path to a stable product was found, and the other five were off by 0.8 eV on average (about 80%). These checks, and any counts of repeated searches, are from calculations in our DFT code, another code. The quickest 26 of 28 steps that were searched afresh in both codes had the same sort of outcome, though in one a search found only a part of the path. Their r²SCAN+rVV10 barriers and other energies differed by a mean 0.018 eV (under 2%), and by at most 0.05 eV but for two reaction energies (0.13 and 0.28 eV), whose searches probably found different products. The other 2 weren't compared. RPBE has no dispersion term, so can put a state that dispersion binds, as it does a large adsorbed molecule, far too high. The methods' agreement is therefore also counted without it. A value “on a cluster” is a hybrid's on the slab, corrected to the named method on a cluster that is cut from it, and so isn't independent of that hybrid's."], "members": [{"member": "Ge(100)-(2×1), with one SH and one H on each dimer, and every SH on the same side of the row; site 2; (*Ge)₂(*GeH)Ge(SH); bond to SH", "r²SCAN+rVV10": 0.81, "CCSD(T) on a cluster": 0.99, "HSE06-D3(BJ)": 0.88, "rev-vdW-DF2": 0.67, "RPBE": 0.97, "ωB97M-V on a cluster": 0.87}, {"member": "α-cristobalite SiO₂(101) with 4.9 single silanols per nm²; site 1; (*O)₃Si(SH); bond to SH", "note": "Only a later part of the step has a saddle."}, {"member": "β-Si₃N₄(0001) with 6.0 NH₂ and 6.0 NH per nm²; site 1; (*N)₂(*NH)Si(SH); bond to SH", "note": "Its own record lists a doubt. Its saddle is very loose, or another motion's. In its adsorbed complex a proton is shared or has passed to a base.", "r²SCAN+rVV10": 2.24, "CCSD(T) on a cluster": 2.42, "HSE06-D3(BJ)": 2.35, "rev-vdW-DF2": 2.06, "RPBE": 1.79, "ωB97M-V on a cluster": 2.32}], "agreement": {"margin": 0.03, "all methods but CCSD(T) on a cluster and RPBE and ωB97M-V on a cluster": {"on_each_member's_sign": {"agree": 2, "disagree": 0}, "on_each_pair's_order": {"agree": 1, "disagree": 0}}, "all methods": {"on_each_member's_sign": {"agree": 2, "disagree": 0}, "on_each_pair's_order": {"agree": 1, "disagree": 0}}, "HSE06-D3(BJ) against r²SCAN+rVV10": {"on_each_member's_sign": {"agree": 2, "disagree": 0}, "on_each_pair's_order": {"agree": 1, "disagree": 0}, "mean_difference": 0.09, "mean_absolute_difference_as_percent_of_the_mean_size": 5.9, "mean_absolute_difference_in_changes_between_members_as_percent_of_their_mean_size": 2.8}, "rev-vdW-DF2 against r²SCAN+rVV10": {"on_each_member's_sign": {"agree": 2, "disagree": 0}, "on_each_pair's_order": {"agree": 1, "disagree": 0}, "mean_difference": -0.16, "mean_absolute_difference_as_percent_of_the_mean_size": 10.5, "mean_absolute_difference_in_changes_between_members_as_percent_of_their_mean_size": 2.8}, "CCSD(T) on a cluster against r²SCAN+rVV10": {"on_each_member's_sign": {"agree": 2, "disagree": 0}, "on_each_pair's_order": {"agree": 1, "disagree": 0}, "mean_difference": 0.18, "mean_absolute_difference_as_percent_of_the_mean_size": 11.8, "mean_absolute_difference_in_changes_between_members_as_percent_of_their_mean_size": 0.0}, "RPBE against r²SCAN+rVV10": {"on_each_member's_sign": {"agree": 2, "disagree": 0}, "on_each_pair's_order": {"agree": 1, "disagree": 0}, "mean_difference": -0.145, "mean_absolute_difference_as_percent_of_the_mean_size": 20.0, "mean_absolute_difference_in_changes_between_members_as_percent_of_their_mean_size": 42.7}, "ωB97M-V on a cluster against r²SCAN+rVV10": {"on_each_member's_sign": {"agree": 2, "disagree": 0}, "on_each_pair's_order": {"agree": 1, "disagree": 0}, "mean_difference": 0.07, "mean_absolute_difference_as_percent_of_the_mean_size": 4.6, "mean_absolute_difference_in_changes_between_members_as_percent_of_their_mean_size": 1.4}}}, {"quantity": "the saddle's energy from the gas, in eV", "methods_and_checks": ["Plane-wave PAW DFT on slabs in VASP 6.6.1, with no zero-point terms. A learned potential proposed the structures, r²SCAN+rVV10 converged them, and any other method is a single point on those. Where 17 saddles from the same search were set against experiments, mostly for small molecules on silicon and metals, r²SCAN+rVV10's energy from the gas was off by 0.38 eV on average (70% of their mean size), and too low in 16. Against seven measured activation energies of eliminations from silanes, halodisilanes and germanes in the gas, r²SCAN+rVV10 with zero-point terms was off by 0.18 eV on average (8%), and missed our mark on the changes between like reactions (0.28 eV off, or about 100% of their mean size). On those molecules ωB97M-V (7%) and CCSD(T) (5%) met our marks. The highest step of one atom's removal didn't predict the measured activation energies of eight whole etches of Si and SiO₂, and missed our mark. Three of those, all by halogens or their atoms, had a stage for which no path to a stable product was found, and the other five were off by 0.8 eV on average (about 80%). These checks, and any counts of repeated searches, are from calculations in our DFT code, another code. The quickest 26 of 28 steps that were searched afresh in both codes had the same sort of outcome, though in one a search found only a part of the path. Their r²SCAN+rVV10 barriers and other energies differed by a mean 0.018 eV (under 2%), and by at most 0.05 eV but for two reaction energies (0.13 and 0.28 eV), whose searches probably found different products. The other 2 weren't compared. RPBE has no dispersion term, so can put a state that dispersion binds, as it does a large adsorbed molecule, far too high. The methods' agreement is therefore also counted without it. A value “on a cluster” is a hybrid's on the slab, corrected to the named method on a cluster that is cut from it, and so isn't independent of that hybrid's."], "members": [{"member": "Ge(100)-(2×1), with one SH and one H on each dimer, and every SH on the same side of the row; site 2; (*Ge)₂(*GeH)Ge(SH); bond to SH", "r²SCAN+rVV10": 0.42, "CCSD(T) on a cluster": 0.69, "HSE06-D3(BJ)": 0.48, "rev-vdW-DF2": 0.29, "RPBE": 0.95, "ωB97M-V on a cluster": 0.56}, {"member": "α-cristobalite SiO₂(101) with 4.9 single silanols per nm²; site 1; (*O)₃Si(SH); bond to SH", "note": "Only a later part of the step has a saddle."}, {"member": "β-Si₃N₄(0001) with 6.0 NH₂ and 6.0 NH per nm²; site 1; (*N)₂(*NH)Si(SH); bond to SH", "note": "Its own record lists a doubt. Its saddle is very loose, or another motion's. In its adsorbed complex a proton is shared or has passed to a base.", "r²SCAN+rVV10": 1.23, "CCSD(T) on a cluster": 1.61, "HSE06-D3(BJ)": 1.35, "rev-vdW-DF2": 1.15, "RPBE": 1.39, "ωB97M-V on a cluster": 1.44}], "agreement": {"margin": 0.03, "all methods but CCSD(T) on a cluster and RPBE and ωB97M-V on a cluster": {"on_each_member's_sign": {"agree": 2, "disagree": 0}, "on_each_pair's_order": {"agree": 1, "disagree": 0}}, "all methods": {"on_each_member's_sign": {"agree": 2, "disagree": 0}, "on_each_pair's_order": {"agree": 1, "disagree": 0}}, "HSE06-D3(BJ) against r²SCAN+rVV10": {"on_each_member's_sign": {"agree": 2, "disagree": 0}, "on_each_pair's_order": {"agree": 1, "disagree": 0}, "mean_difference": 0.09, "mean_absolute_difference_as_percent_of_the_mean_size": 10.9, "mean_absolute_difference_in_changes_between_members_as_percent_of_their_mean_size": 7.4}, "rev-vdW-DF2 against r²SCAN+rVV10": {"on_each_member's_sign": {"agree": 2, "disagree": 0}, "on_each_pair's_order": {"agree": 1, "disagree": 0}, "mean_difference": -0.105, "mean_absolute_difference_as_percent_of_the_mean_size": 12.7, "mean_absolute_difference_in_changes_between_members_as_percent_of_their_mean_size": 6.2}, "CCSD(T) on a cluster against r²SCAN+rVV10": {"on_each_member's_sign": {"agree": 2, "disagree": 0}, "on_each_pair's_order": {"agree": 1, "disagree": 0}, "mean_difference": 0.325, "mean_absolute_difference_as_percent_of_the_mean_size": 39.4, "mean_absolute_difference_in_changes_between_members_as_percent_of_their_mean_size": 13.6}, "RPBE against r²SCAN+rVV10": {"on_each_member's_sign": {"agree": 2, "disagree": 0}, "on_each_pair's_order": {"agree": 1, "disagree": 0}, "mean_difference": 0.345, "mean_absolute_difference_as_percent_of_the_mean_size": 41.8, "mean_absolute_difference_in_changes_between_members_as_percent_of_their_mean_size": 45.7}, "ωB97M-V on a cluster against r²SCAN+rVV10": {"on_each_member's_sign": {"agree": 2, "disagree": 0}, "on_each_pair's_order": {"agree": 1, "disagree": 0}, "mean_difference": 0.175, "mean_absolute_difference_as_percent_of_the_mean_size": 21.2, "mean_absolute_difference_in_changes_between_members_as_percent_of_their_mean_size": 8.6}}}, {"quantity": "the adsorption energy, in eV", "methods_and_checks": ["Plane-wave PAW DFT on slabs in VASP 6.6.1, with no zero-point terms. A learned potential proposed the structures, r²SCAN+rVV10 converged them, and any other method is a single point on those. Where 17 saddles from the same search were set against experiments, mostly for small molecules on silicon and metals, r²SCAN+rVV10's energy from the gas was off by 0.38 eV on average (70% of their mean size), and too low in 16. Against seven measured activation energies of eliminations from silanes, halodisilanes and germanes in the gas, r²SCAN+rVV10 with zero-point terms was off by 0.18 eV on average (8%), and missed our mark on the changes between like reactions (0.28 eV off, or about 100% of their mean size). On those molecules ωB97M-V (7%) and CCSD(T) (5%) met our marks. The highest step of one atom's removal didn't predict the measured activation energies of eight whole etches of Si and SiO₂, and missed our mark. Three of those, all by halogens or their atoms, had a stage for which no path to a stable product was found, and the other five were off by 0.8 eV on average (about 80%). These checks, and any counts of repeated searches, are from calculations in our DFT code, another code. The quickest 26 of 28 steps that were searched afresh in both codes had the same sort of outcome, though in one a search found only a part of the path. Their r²SCAN+rVV10 barriers and other energies differed by a mean 0.018 eV (under 2%), and by at most 0.05 eV but for two reaction energies (0.13 and 0.28 eV), whose searches probably found different products. The other 2 weren't compared. RPBE has no dispersion term, so can put a state that dispersion binds, as it does a large adsorbed molecule, far too high. The methods' agreement is therefore also counted without it. A value “on a cluster” is a hybrid's on the slab, corrected to the named method on a cluster that is cut from it, and so isn't independent of that hybrid's."], "members": [{"member": "Ge(100)-(2×1), with one SH and one H on each dimer, and every SH on the same side of the row; site 2; (*Ge)₂(*GeH)Ge(SH); bond to SH", "r²SCAN+rVV10": -0.39, "CCSD(T) on a cluster": -0.3, "HSE06-D3(BJ)": -0.41, "rev-vdW-DF2": -0.37, "RPBE": -0.02, "ωB97M-V on a cluster": -0.32}, {"member": "α-cristobalite SiO₂(101) with 4.9 single silanols per nm²; site 1; (*O)₃Si(SH); bond to SH", "note": "Its own record lists a doubt. Its path starts with one bond already parted, for which no saddle was located.", "r²SCAN+rVV10": -0.5, "HSE06-D3(BJ)": -0.51, "rev-vdW-DF2": -0.46, "RPBE": -0.17}, {"member": "β-Si₃N₄(0001) with 6.0 NH₂ and 6.0 NH per nm²; site 1; (*N)₂(*NH)Si(SH); bond to SH", "note": "Its own record lists a doubt. In its adsorbed complex a proton is shared or has passed to a base.", "r²SCAN+rVV10": -1.01, "CCSD(T) on a cluster": -0.81, "HSE06-D3(BJ)": -1.01, "rev-vdW-DF2": -0.91, "RPBE": -0.4, "ωB97M-V on a cluster": -0.88}], "agreement": {"margin": 0.03, "all methods but CCSD(T) on a cluster and RPBE and ωB97M-V on a cluster": {"on_each_member's_sign": {"agree": 3, "disagree": 0}, "on_each_pair's_order": {"agree": 3, "disagree": 0}}, "all methods": {"on_each_member's_sign": {"agree": 2, "disagree": 0, "too_close_to_tell": 1}, "on_each_pair's_order": {"agree": 3, "disagree": 0}}, "HSE06-D3(BJ) against r²SCAN+rVV10": {"on_each_member's_sign": {"agree": 3, "disagree": 0}, "on_each_pair's_order": {"agree": 3, "disagree": 0}, "mean_difference": -0.01, "mean_absolute_difference_as_percent_of_the_mean_size": 1.6, "mean_absolute_difference_in_changes_between_members_as_percent_of_their_mean_size": 3.2}, "rev-vdW-DF2 against r²SCAN+rVV10": {"on_each_member's_sign": {"agree": 3, "disagree": 0}, "on_each_pair's_order": {"agree": 3, "disagree": 0}, "mean_difference": 0.0533, "mean_absolute_difference_as_percent_of_the_mean_size": 8.4, "mean_absolute_difference_in_changes_between_members_as_percent_of_their_mean_size": 12.9}, "RPBE against r²SCAN+rVV10": {"on_each_member's_sign": {"agree": 2, "disagree": 0, "too_close_to_tell": 1}, "on_each_pair's_order": {"agree": 3, "disagree": 0}, "mean_difference": 0.437, "mean_absolute_difference_as_percent_of_the_mean_size": 68.9, "mean_absolute_difference_in_changes_between_members_as_percent_of_their_mean_size": 45.2}, "CCSD(T) on a cluster against r²SCAN+rVV10": {"on_each_member's_sign": {"agree": 2, "disagree": 0}, "on_each_pair's_order": {"agree": 1, "disagree": 0}, "mean_difference": 0.145, "mean_absolute_difference_as_percent_of_the_mean_size": 20.7, "mean_absolute_difference_in_changes_between_members_as_percent_of_their_mean_size": 17.7}, "ωB97M-V on a cluster against r²SCAN+rVV10": {"on_each_member's_sign": {"agree": 2, "disagree": 0}, "on_each_pair's_order": {"agree": 1, "disagree": 0}, "mean_difference": 0.1, "mean_absolute_difference_as_percent_of_the_mean_size": 14.3, "mean_absolute_difference_in_changes_between_members_as_percent_of_their_mean_size": 9.7}}}, {"quantity": "the reaction energy, in eV", "methods_and_checks": ["Plane-wave PAW DFT on slabs in VASP 6.6.1, with no zero-point terms. A learned potential proposed the structures, r²SCAN+rVV10 converged them, and any other method is a single point on those. Where 17 saddles from the same search were set against experiments, mostly for small molecules on silicon and metals, r²SCAN+rVV10's energy from the gas was off by 0.38 eV on average (70% of their mean size), and too low in 16. Against seven measured activation energies of eliminations from silanes, halodisilanes and germanes in the gas, r²SCAN+rVV10 with zero-point terms was off by 0.18 eV on average (8%), and missed our mark on the changes between like reactions (0.28 eV off, or about 100% of their mean size). On those molecules ωB97M-V (7%) and CCSD(T) (5%) met our marks. The highest step of one atom's removal didn't predict the measured activation energies of eight whole etches of Si and SiO₂, and missed our mark. Three of those, all by halogens or their atoms, had a stage for which no path to a stable product was found, and the other five were off by 0.8 eV on average (about 80%). These checks, and any counts of repeated searches, are from calculations in our DFT code, another code. The quickest 26 of 28 steps that were searched afresh in both codes had the same sort of outcome, though in one a search found only a part of the path. Their r²SCAN+rVV10 barriers and other energies differed by a mean 0.018 eV (under 2%), and by at most 0.05 eV but for two reaction energies (0.13 and 0.28 eV), whose searches probably found different products. The other 2 weren't compared. RPBE has no dispersion term, so can put a state that dispersion binds, as it does a large adsorbed molecule, far too high. The methods' agreement is therefore also counted without it. A value “on a cluster” is a hybrid's on the slab, corrected to the named method on a cluster that is cut from it, and so isn't independent of that hybrid's."], "members": [{"member": "Ge(100)-(2×1), with one SH and one H on each dimer, and every SH on the same side of the row; site 2; (*Ge)₂(*GeH)Ge(SH); bond to SH", "r²SCAN+rVV10": -0.19, "CCSD(T) on a cluster": -0.14, "HSE06-D3(BJ)": -0.14, "rev-vdW-DF2": -0.16, "RPBE": -0.22, "ωB97M-V on a cluster": -0.18}, {"member": "α-cristobalite SiO₂(101) with 4.9 single silanols per nm²; site 1; (*O)₃Si(SH); bond to SH", "note": "Its own record lists a doubt.", "r²SCAN+rVV10": -0.26, "CCSD(T) on a cluster": -0.27, "HSE06-D3(BJ)": -0.23, "rev-vdW-DF2": -0.2, "RPBE": -0.35, "ωB97M-V on a cluster": -0.27}, {"member": "β-Si₃N₄(0001) with 6.0 NH₂ and 6.0 NH per nm²; site 1; (*N)₂(*NH)Si(SH); bond to SH", "note": "Its own record lists a doubt. In its adsorbed complex a proton is shared or has passed to a base.", "r²SCAN+rVV10": -0.36, "CCSD(T) on a cluster": -0.33, "HSE06-D3(BJ)": -0.29, "rev-vdW-DF2": -0.33, "RPBE": -0.42, "ωB97M-V on a cluster": -0.35}], "agreement": {"margin": 0.03, "all methods but CCSD(T) on a cluster and RPBE and ωB97M-V on a cluster": {"on_each_member's_sign": {"agree": 3, "disagree": 0}, "on_each_pair's_order": {"agree": 3, "disagree": 0}}, "all methods": {"on_each_member's_sign": {"agree": 3, "disagree": 0}, "on_each_pair's_order": {"agree": 3, "disagree": 0}}, "HSE06-D3(BJ) against r²SCAN+rVV10": {"on_each_member's_sign": {"agree": 3, "disagree": 0}, "on_each_pair's_order": {"agree": 3, "disagree": 0}, "mean_difference": 0.05, "mean_absolute_difference_as_percent_of_the_mean_size": 18.5, "mean_absolute_difference_in_changes_between_members_as_percent_of_their_mean_size": 23.5}, "rev-vdW-DF2 against r²SCAN+rVV10": {"on_each_member's_sign": {"agree": 3, "disagree": 0}, "on_each_pair's_order": {"agree": 3, "disagree": 0}, "mean_difference": 0.04, "mean_absolute_difference_as_percent_of_the_mean_size": 14.8, "mean_absolute_difference_in_changes_between_members_as_percent_of_their_mean_size": 17.6}, "CCSD(T) on a cluster against r²SCAN+rVV10": {"on_each_member's_sign": {"agree": 3, "disagree": 0}, "on_each_pair's_order": {"agree": 3, "disagree": 0}, "mean_difference": 0.0233, "mean_absolute_difference_as_percent_of_the_mean_size": 11.1, "mean_absolute_difference_in_changes_between_members_as_percent_of_their_mean_size": 35.3}, "RPBE against r²SCAN+rVV10": {"on_each_member's_sign": {"agree": 3, "disagree": 0}, "on_each_pair's_order": {"agree": 3, "disagree": 0}, "mean_difference": -0.06, "mean_absolute_difference_as_percent_of_the_mean_size": 22.2, "mean_absolute_difference_in_changes_between_members_as_percent_of_their_mean_size": 35.3}, "ωB97M-V on a cluster against r²SCAN+rVV10": {"on_each_member's_sign": {"agree": 3, "disagree": 0}, "on_each_pair's_order": {"agree": 3, "disagree": 0}, "mean_difference": 0.00333, "mean_absolute_difference_as_percent_of_the_mean_size": 3.7, "mean_absolute_difference_in_changes_between_members_as_percent_of_their_mean_size": 11.8}}}]}